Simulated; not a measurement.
{"formula": "BaBiSbO6", "space_group": "P-31c", "property": "point defect", "of": {"defect": "O vacancy"}, "method": {"name": "HSE06 supercell at one k-point, with the atoms held where r²SCAN left them after a search in PBEsol, and corrected for its size", "program": "VASP 6.6.1, with our DFT code for the band gap and the permittivities, and pydefect 0.10.1 for the correction", "known_error": "Seven anion vacancies' levels were 0.5 eV from measured ones on average."}, "notes": ["Charges from +2 to 0 were calculated, in a supercell of 54 atoms whose images lie 9.5 Å apart. There, at one mean-value k-point, away from Γ, VASP relaxed six defect structures with PBEsol, and then, with r²SCAN, the best at each charge that the defect held. A relaxation stops, often at its first step in the second functional, once it is predicted to gain under 4 meV more in the first or 8 meV in the second, and that gain is counted. One that runs out of steps may have up to 50 meV left. The size correction (after Kumagai and Oba) uses a static permittivity of 8.1 to 11.6 by axis.", "The remaining notes are on the crystal's structure and ground state.", "The gap in r²SCAN is typically 20 to 30% too narrow, by our tests."], "caution": "Some of these results are doubtful; see the notes after them.", "values": {"host_band_gap_eV": 3.36, "stable_charges": [2, 1, 0], "further_charges_may_be_stable": true, "transition_levels": [{"charges": "+2/+1", "above_valence_band_eV": 1.6, "below_conduction_band_eV": 1.76}, {"charges": "+1/0", "above_valence_band_eV": 1.81, "below_conduction_band_eV": 1.55}]}, "structure": {"cell": {"a": 5.469, "c": 11.574}, "sites": [["Ba", "2b", 0, 0, 0], ["Bi", "2c", "1/3", "2/3", 0.25], ["Sb", "2d", "2/3", "1/3", 0.25], ["O", "12i", 0.0149, 0.39, 0.6507]], "relaxed_in": "r²SCAN", "starting_structure": "a calculated one from the Alexandria database"}, "ground_state": {"method": "r²SCAN", "program": "our DFT code", "energy_above_hull_meV_per_atom": 3, "magnetic_order": "none"}, "notes_on_the_results": {"notes": ["VASP then ran HSE06 on three of the defect's structures and on the perfect cell, with the atoms held. Those are the states that were stable in r²SCAN or might become so, and the hybrid hasn't tested any other charge. The valence-band top is the perfect cell's highest level, moved by r²SCAN's step from its k-point to the true top, and the gap of 3.4 eV is HSE06's by our DFT code. These values leave out spin–orbit coupling, which widens the ground state's gap by 0.03 eV.", "As the Fermi level rises through the gap, the defect's charge goes from +2 to +1, then 0. (+2/+1) lies 1.60 eV above the valence-band top and 1.76 eV below the conduction-band bottom. (+1/0) lies 1.81 eV above the valence-band top and 1.55 eV below the conduction-band bottom. No negative state was found to be stable in the gap.", "Counting from the valence-band top, the study from r²SCAN's energies, in the same gap, has (+2/+1) at 1.57 eV; (+1/0) at 1.86 eV.", "At a charge of +2, its nearest Sb (at first 2.00 Å away) moves about 0.3 Å outwards, and its nearest Bi (at first 2.11 Å away) moves about 0.3 Å outwards. At a charge of +1, with one unpaired electron and 93% of the atoms' spin on four O and one Bi, its nearest Sb (at first 2.00 Å away) moves about 0.4 Å outwards, and its nearest Bi (at first 2.11 Å away) moves by under 0.05 Å on average. At a charge of 0, its nearest Sb (at first 2.00 Å away) moves about 0.4 Å outwards, and its nearest Bi (at first 2.11 Å away) moves about 0.2 Å inwards.", "No run was made at a negative charge, since the search stops where PBEsol shows no level of the defect's own for more electrons, so such a state isn't ruled out.", "The charge +1 is stable by only 0.10 eV, which is within this method's error, so it may not be stable at all. In such a compound of Bi, HSE06's gap may be too wide as well as too narrow, and the levels' depths err with it."]}, "run_times": {"this_property": ["Our DFT code, r²SCAN single point (18 atoms, 48 k-points): 9 s on 4 vCPUs (AMD EPYC).", "Our DFT code, HSE06 single point with band energies (18 atoms, 48 k-points, bands at 1 k-point): 61 s on 16 vCPUs (AMD EPYC).", "Our DFT code, r²SCAN single point with band energies (18 atoms, 75 k-points, bands at 4 k-points): 12 s on 4 vCPUs (AMD EPYC).", "Our DFT code, r²SCAN DFPT Γ-point phonons, permittivity and Born charges with their ground state (18 atoms, 75 k-points, further k-points of its own for the field's response): 55 s on 16 vCPUs (AMD EPYC).", "pydefect, finite-size charge corrections, 8 runs: 2 to 3 s each on 4 vCPUs (AMD EPYC), summing to 20 s.", "Its runs, timed or not, include those on the perfect crystal, and the semilocal search for the defect's structures."]}}